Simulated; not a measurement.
{"formula": "Ag4SBr2", "space_group": "P2_1/m", "property": "orbital make-up of the electronic states", "method": {"name": "r²SCAN+rVV10, with Löwdin's projections of the states", "program": "our DFT code", "known_error": "In our tests on 61 crystals, our DFT code and VASP agreed within 0.05 eV on a centre and 1 point on a share nine times in ten, but another choice of orbitals often changes a share by 10 to 60% of itself, and typically moves a centre by 0.1 eV, or by 0.3 for an early metal's d and 0.7 for a metal's p."}, "notes": ["Our DFT code projects the states on free atoms' orbitals, made orthogonal by Löwdin's method, and our own script averages over energy, so counts and shares are approximate.", "A shell's centre is the mean energy of the middle 80% of its filled states, over all its element's atoms, and its marks are the means around their 10% and 90% points. Its count includes its share of the bonds, so a formally empty shell has one too.", "Energies are from the valence-band top, and states are counted down to −12 eV, or −17 for S 3p and Br 4p. A shell may have gaps between its marks, so its centre is a mean and needn't be a level. Weight in a distant band can pull a mark far out, and the centre too.", "The shares of the highest filled and the lowest empty state are means over any states that are degenerate with them. Those within 0.3 eV can differ, since a flatter band nearby can outweigh that state.", "These states are calculated without spin–orbit coupling, which would split Br 4p.", "The remaining notes are on the crystal's structure and ground state.", "r²SCAN+rVV10 puts Cu's and Ag's filled d levels too high, so such a compound's gap is typically 0.6 to 1.1 eV too narrow, and can close."], "caution": "Some of these results are doubtful; see the notes after them.", "values": {"filled_shells": {"Ag 4d": {"electrons_per_atom": 9.8, "centre_eV": -3.58, "lower_mark_eV": -4.9, "upper_mark_eV": -2.1}, "S 3p": {"electrons_per_atom": 4.9, "centre_eV": -3.16, "lower_mark_eV": -5.8, "upper_mark_eV": -0.4}, "Br 4p": {"electrons_per_atom": 5.5, "centre_eV": -3.11, "lower_mark_eV": -5.0, "upper_mark_eV": -1.2}}, "shares_within_0.3_eV_of_the_valence_band_top_percent": {"S 3p": 46, "Ag 4d": 32, "Br 4p": 14, "the rest": 8}, "shares_within_0.3_eV_of_the_conduction_band_bottom_percent": {"Br 4p": 15, "Ag 4d": 15, "S 3p": 10, "the rest": 61}, "shares_of_the_highest_filled_state_percent": {"S 3p": 55, "Ag 4d": 31, "Br 4p": 10, "the rest": 4}, "shares_of_the_lowest_empty_state_percent": {"Ag 4d": 17, "Br 4p": 14, "S 3p": 9, "the rest": 60}}, "structure": {"cell": {"a": 5.768, "b": 6.327, "c": 9.367, "beta": 105.38}, "sites": [["Ag", "2e", -0.0698, 0.25, 0.1376], ["Ag", "2e", 0.4536, 0.25, 0.1941], ["Ag", "4f", 0.195, 0.4844, 0.3972], ["S", "2e", 0.8391, 0.25, 0.3772], ["Br", "2e", 0.1562, 0.25, 0.9356], ["Br", "2e", 0.5137, 0.25, 0.6802]], "relaxed_in": "r²SCAN+rVV10", "starting_structure": "a calculated one from the Alexandria database"}, "ground_state": {"method": "r²SCAN+rVV10", "program": "our DFT code", "energy_above_hull_meV_per_atom": 61, "magnetic_order": "none"}, "notes_on_the_results": {"notes": ["The rest of the states lies in shells that aren't named, such as most elements' outer s, or in no orbital, as between the atoms. At the conduction-band bottom it is so large that the named shells are a poor description. Most metals' empty p shells aren't projected on, so their neighbours' counts and shares take in part of that weight.", "The remaining notes are on the crystal's structure and ground state.", "The crystal's relaxation moved far from the starting structure."]}, "run_times": {"this_property": ["Our DFT code, r²SCAN+rVV10 single point with density of states (14 atoms, 120 k-points, 540-point k-mesh for the density of states): 49 s on 16 vCPUs (Intel Xeon)."]}}